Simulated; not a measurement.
{"formula": "Ba3Ag2Sn2", "space_group": "C2/m", "property": "plasma frequency and Fermi velocity", "method": {"name": "r²SCAN", "program": "The DFT code and BoltzTraP2 26.3.1", "known_error": "In our tests on 28 metals, its plasma frequencies missed the measured ones by 13% in the median and were mostly too high, most of all in the magnets Fe and FeSn, at 1.7 and 2.6 times the measured."}, "notes": ["BoltzTraP2 interpolated the bands from 614 irreducible k-points. The sums over the Fermi surface are at 300 K, without spin–orbit coupling. The plasma frequency is Drude's, unscreened. All electrons are taken to have one mean free path λ, which isn't calculated. Correlations that make electrons heavier are left out."], "structure": {"cell": {"a": 12.571, "b": 5.027, "c": 8.403, "beta": 109.67}, "sites": [["Ba", "2a", 0, 0, 0], ["Ba", "4i", 0.1783, 0, 0.6437], ["Ag", "4i", 0.3091, 0, 0.0703], ["Sn", "4i", 0.4729, 0, 0.6574]], "relaxed_in": "r²SCAN", "starting_structure": "a calculated one from the Alexandria database"}, "values": {"plasma_frequency_eV": 2.33, "rms_fermi_velocity_1e5_m_per_s": 3.54, "resistivity_times_mean_free_path_1e-16_ohm_m2": 35.4, "lowest_plasma_frequency_eV": 1.2, "highest_plasma_frequency_eV": 3.17, "resistivity_times_mean_free_path_along_best_axis_1e-16_ohm_m2": 20.9, "resistivity_times_mean_free_path_along_worst_axis_1e-16_ohm_m2": 106}, "ground_state": {"method": "r²SCAN", "program": "dft", "energy_above_hull_meV_per_atom": 52, "magnetic_order": "none"}, "notes_on_the_results": {"notes": ["The plasma frequency is 3.17 eV along b, 2.20 at 23° from the normal to the ab plane and 1.20 at 4° from [10−1], with a root mean square of 2.33. On their own k-mesh, these sums have 0.59 states per eV and atom at the Fermi level.", "The resistivity times λ is 20.9 × 10⁻¹⁶ Ω m² along b, 36.5 at 22° from the normal to the ab plane and 106 at 5° from [10−1], with a harmonic mean of 35.4."]}, "run_times": {"this_property": ["r²SCAN single point with band energies, 5 runs (7 atoms, 200 k-points): from 8 s (bands at 86 k-points) to 26 s (bands at 239 k-points) on 16 vCPUs, summing to 83 s.", "BoltzTraP2, band interpolation and Boltzmann transport, 3 runs (7 atoms): from 3 s (5 bands, 239 irreducible k-points) to 4 s (4 bands, 86 irreducible k-points) on 4 vCPUs (AMD EPYC), summing to 10 s.", "Together these used 23 vCPU-minutes."]}}